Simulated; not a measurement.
{"formula": "DyNiSb2", "space_group": "P4/nmm", "property": "surface energy and work function", "of": {"face": "(1 0 0)", "termination": "DyNiSb2, with DyNiSb2 at 2.17 Å beneath it as cut"}, "method": {"name": "r²SCAN on a slab", "program": "our DFT code", "known_error": "In our r²SCAN tests, work functions were 0.2 eV too low on average and up to 0.7 (37 faces of 16 crystals), and five elements' mean surface energies within 21% of measurement; compounds' are untested."}, "notes": ["The slab has no spin, so any moment that Ni would take up at the face is left out.", "The surface stress is rough: in our test on one face of a metal, it went from 0.8 to 1.9 N/m with the mesh and the thickness.", "The cut breaks 14.7 Dy–Sb (3.20 to 3.28 Å), 4.9 Dy–Ni (3.12 Å), 4.9 Ni–Sb (2.53 Å) and 4.9 Sb–Sb (3.06 Å) bonds per nm², besides 4.9 Ni–Ni (3.06 Å) contacts, for the two new faces together.", "The slab is bare and stoichiometric. A learned potential (PET-OMat) chose its cut and starting positions, from which r²SCAN relaxed it. A reconstruction may have been missed, and no other thickness was tried.", "The values leave out spin–orbit coupling.", "The remaining notes are on the crystal's structure and ground state.", "Dy is calculated as trivalent, with its 4f electrons held in the core, so their moment and levels are left out. Its PAW file is pslibrary's, regenerated with an added f projector that was set by agreement with VASP.", "The ground state's values with spin–orbit coupling are our DFT code's without it, plus the changes that VASP finds in r²SCAN, since our DFT code can't add it with our PAW files that hold 4f electrons in the core."], "values": {"surface_energy_J_per_m2": 0.93, "work_function_eV": 4.15, "tensile_surface_stress_averaged_over_directions_N_per_m": 1.5, "outer_atoms_move_out_from_slab_middle_A": {"Dy": -0.22, "Ni": -0.33, "Sb": {"least": 0.08, "greatest": 0.38}}}, "structure": {"origin_choice": 2, "cell": {"a": 4.331, "c": 9.403}, "sites": [["Dy", "2c", 0.25, 0.25, 0.2384], ["Ni", "2a", 0.75, 0.25, 0], ["Sb", "2b", 0.75, 0.25, 0.5], ["Sb", "2c", 0.25, 0.25, 0.8616]], "relaxed_in": "r²SCAN", "starting_structure": "a calculated one from the Materials Project", "slab": {"atoms": 24, "thickness_A": 13.0, "surface_cell": {"a": 4.33, "b": 9.4, "gamma": 90.0}}}, "ground_state": {"method": "r²SCAN", "program": "our DFT code", "energy_above_hull_meV_per_atom": 62, "magnetic_order_without_4f_moments": "none"}, "run_times": {"this_property": ["The learned potential PET-OMat, first guess at the structure, which DFT may not use (8 atoms): 6 s on 4 vCPUs (Intel Xeon).", "The learned potential PET-OMat, screening and relaxations of candidate slabs, 3 runs (at most 112 atoms): from 34 s (1 face) to 2.9 min (12 faces) on 16 vCPUs (Intel Xeon), summing to 4.1 min.", "Our DFT code, r²SCAN relaxation in a fixed cell, 4 runs (cell with vacuum): from 39 s (16 atoms, 81 k-points, 4 steps) to 1.7 min (32 atoms, 45 k-points, 5 steps) on 16 vCPUs (Intel Xeon), summing to 5.0 min.", "Our DFT code, r²SCAN single point, 5 runs: from 29 s (16 atoms, 169 k-points, cell with vacuum) to 81 s (32 atoms, 91 k-points, cell with vacuum) on 16 vCPUs (Intel Xeon), summing to 4.0 min.", "Our DFT code, r²SCAN single point, 3 runs (8 atoms): from 55 s (1,183 k-points) to 3.2 min (1,326 k-points) on 4 vCPUs (Intel Xeon), summing to 5.5 min.", "Together these used 3.9 vCPU-hours.", "These runs were for 4 cuts of its faces together."]}}